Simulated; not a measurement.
{"formula": "Hf3NiPd3As4", "space_group": "Pm", "property": "plasma frequency and Fermi velocity", "method": {"name": "r²SCAN", "program": "The DFT code and BoltzTraP2 26.3.1", "known_error": "In our tests on 28 metals, its plasma frequencies missed the measured ones by 13% in the median and were mostly too high, most of all in the magnets Fe and FeSn, at 1.7 and 2.6 times the measured."}, "notes": ["BoltzTraP2 interpolated the bands from 5968 irreducible k-points. The sums over the Fermi surface are at 300 K, without spin–orbit coupling. The plasma frequency is Drude's, unscreened. All electrons are taken to have one mean free path λ, which isn't calculated. Correlations that make electrons heavier are left out."], "caution": "Some of these results are doubtful; see the notes after them.", "values": {"plasma_frequency_eV": 0.88, "rms_fermi_velocity_1e5_m_per_s": 2.2, "resistivity_times_mean_free_path_1e-16_ohm_m2": 157, "lowest_plasma_frequency_eV": 0.57, "highest_plasma_frequency_eV": 1.15, "resistivity_times_mean_free_path_along_best_axis_1e-16_ohm_m2": 90.1, "resistivity_times_mean_free_path_along_worst_axis_1e-16_ohm_m2": 347}, "structure": {"cell": {"a": 6.579, "b": 3.871, "c": 7.511, "beta": 90.22}, "sites": [["Hf", "1a", 0, 0, 0], ["Hf", "1a", 0.4883, 0, 0.8645], ["Hf", "1b", 0.5657, 0.5, 0.4825], ["Ni", "1a", 0.4059, 0, 0.2324], ["Pd", "1a", 0.8964, 0, 0.6154], ["Pd", "1b", 0.1918, 0.5, 0.7449], ["Pd", "1b", 0.6571, 0.5, 0.1147], ["As", "1a", 0.2868, 0, 0.5338], ["As", "1a", 0.7989, 0, 0.2998], ["As", "1b", 0.2661, 0.5, 0.0875], ["As", "1b", 0.7792, 0.5, 0.8015]], "relaxed_in": "r²SCAN", "starting_structure": "a calculated one from the Open Quantum Materials Database"}, "ground_state": {"method": "r²SCAN", "program": "dft", "energy_above_hull_meV_per_atom": 13, "magnetic_order": "none"}, "notes_on_the_results": {"notes": ["The plasma frequency is 1.15 eV along b, 0.82 at 13° from [10−1] and 0.57 at 21° from [101], with a root mean square of 0.88. On their own k-mesh, these sums have 0.11 states per eV and atom at the Fermi level.", "The resistivity times λ is 90.1 × 10⁻¹⁶ Ω m² along b, 195 at 13° from [10−1] and 347 at 21° from [101], with a harmonic mean of 157.", "In this method it has few carriers, whose number rests on a slight overlap of the bands, so these figures are only rough."]}, "run_times": {"this_property": ["r²SCAN single point with band energies, 13 runs (11 atoms, 240 k-points): from 25 s (bands at 280 k-points) to 1.8 min (bands at 1,492 k-points) on 16 vCPUs (AMD EPYC), summing to 14 min.", "BoltzTraP2, band interpolation and Boltzmann transport, 4 runs (11 atoms, 3 bands): from 3 s (110 irreducible k-points) to 23 s (2,126 irreducible k-points) on 4 vCPUs (AMD EPYC), summing to 33 s.", "BoltzTraP2, band interpolation and Boltzmann transport (11 atoms, 3 bands, 5,968 irreducible k-points): 77 s on 32 vCPUs (Intel Xeon).", "Together these used 4.4 vCPU-hours."]}}